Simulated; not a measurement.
{"formula": "Rb3Cr(OH)6", "space_group": "R-3c", "property": "magnetic ordering temperature, exchange couplings and magnons", "method": {"name": "r²SCAN+U (U = 1 eV on Cr) fit to collinear orders' energies, with a classical Monte Carlo", "program": "The DFT code and UppASD 6.0.2", "known_error": "On oxides and fluorides with a U it was mostly too low, and came within a quarter of the measured ordering temperature for 7 of 9 in our first test but only 1 of 11 in a second, where it gave 0.1 to 2 times the measured one, and it was far too high for a ferromagnetic iodide."}, "notes": ["These values belong to the calculated collinear order, which may well not be the real one, and another order would have others.", "The couplings are from the energies of collinear orders, with the relaxed crystal held. 10 runs were made, in cells of up to 64 atoms. The k-meshes have 12 to 27 points.", "The magnons are from linear spin-wave theory without anisotropy.", "The Curie–Weiss temperature is much rougher than an ordering temperature, and can have the wrong sign where couplings compete.", "A coupling's neighbours are the number of such pairs that an atom of its first site has, on average.", "With the same couplings, quantum spins S would have mean-field and Curie–Weiss temperatures (S + 1)/S times as large as these classical ones.", "With a U the couplings and magnons may still be too strong. Classical spins order too low, which can hide that in the temperature.", "The remaining notes are on the crystal's structure and ground state.", "In our tests on oxides, the gap in r²SCAN with a U missed measured ones by 0.5 eV on average, and was about as often too wide as too narrow.", "r²SCAN+U can choose the wrong magnetic order, or give one to a crystal that really has none."], "caution": "The crystal's structure or ground state is in some doubt; see the notes after the results.", "values": {"neel_temperature_K": 1.0, "mean_field_temperature_K": 4.0, "curie_weiss_temperature_K": -4.0, "model_keeps_the_order": true, "magnon_bandwidth_meV": 0.69, "fastest_magnon_speed_km_per_s": 0.59, "slowest_magnon_speed_km_per_s": 0.09, "mean_spins_with_what_they_induce_μB": {"Cr": 3.0}, "chief_couplings": [{"pair": "Cr–Cr", "distance_Å": 5.69, "neighbours": 2, "spins": "opposed", "J_meV": -0.5}, {"pair": "Cr–Cr", "distance_Å": 6.7, "neighbours": 6, "spins": "opposed", "J_meV": -0.01}]}, "structure": {"cell": {"a": 11.123, "c": 11.375}, "sites": [["Rb", "18e", 0.3731, 0, 0.25], ["Cr", "6b", 0, 0, 0], ["O", "36f", 0.0087, 0.1506, 0.3948], ["H", "36f", 0.0552, 0.1447, 0.3255]], "relaxed_in": "r²SCAN+U (U = 1 eV on Cr)", "starting_structure": "a calculated one from the Materials Project"}, "ground_state": {"method": "r²SCAN+U", "program": "dft", "energy_above_hull_meV_per_atom": 0, "magnetic_order": "antiferromagnetic"}, "notes_on_the_results": {"notes": ["They are fitted to E = −Σ J e·e over pairs of unit vectors, so a positive J favours parallel spins. There are 3 couplings, out to 7.5 Å, which take in those of longer bonds. Of the couplings, 1 is too small to tell from none, and taken as none. The fit misses the energies by 0.00 meV per spin, where those energies span 1.0 meV per spin.", "All of one atom's couplings add up to: Cr +1.04 meV. In such a sum each counts as positive where it favours this order. In the model, parallel spins lie 1.0 meV per spin above this order, with the structure held.", "In the model this order is stable against every small turn, so no spiral, canting or other order lies lower.", "The remaining notes are on the crystal's structure and ground state.", "Learned potentials relaxed some other structures of this formula and put them higher, and DFT didn't calculate them, so one may still be lower."]}, "run_times": {"this_property": ["r²SCAN+U single point, 9 runs (spin-polarised): from 8 s (32 atoms, 3×3×3 k-mesh) to 26 s (64 atoms, 12 k-points) on 16 vCPUs (AMD EPYC), summing to 2.4 min.", "r²SCAN+U single point (32 atoms, 3×3×3 k-mesh, spin-polarised): 19 s on 4 vCPUs (AMD EPYC).", "UppASD, classical Heisenberg Monte Carlo temperature scan with the model's ground state and spin waves (2 spins and 8 couplings per cell, supercells of some thousands of spins): 20 s on 16 vCPUs (AMD EPYC).", "Together these used 46 vCPU-minutes."]}}